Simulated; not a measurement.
{"formula": "Ce6SbS12", "space_group": "R-3", "property": "relaxed structure and formation energy", "method": {"name": "r²SCAN+rVV10", "program": "dft", "known_error": "On compounds with a large volume per atom in our tests, it missed measured formation enthalpies by 0.06 eV per atom and volumes by 1.7% on average. Its competing phases and elements may have used any of our builds. Put on one zero, their energies agreed within 0.13 meV per atom in nine of ten, but about one magnetic run in fifty ended in another state."}, "notes": ["A learned potential took the relaxation's first steps, and DFT finished it. No distortion of lower symmetry was looked for, except any that an order of spins or orbitals brings, so the crystal may be unstable against one.", "The values with spin–orbit coupling rest on a further run, with no atom moved and the spins started along c. All the others leave it out.", "The hull is built from a list of measured and predicted phases of these elements, in the same method. Most of those were relaxed by a learned potential and then loosely by DFT, which in a few left the potential's cell as it was.", "The states at the Fermi level are averaged over about 0.1 eV.", "A label such as S1 counts that element's sites, in the structure's order.", "The formation energy is relative to fcc Ce, rhombohedral Sb and orthorhombic S₈.", "Our list of phases has no other structure of this formula, so none was compared.", "r²SCAN leaves the 4f electron of trivalent Ce at the Fermi level, which can make an insulator a metal. A partly filled 4f shell has several states in r²SCAN, and a calculation can end in one that is up to 0.1 eV per atom above the lowest.", "r²SCAN+rVV10 can give a metal moments that are too large, or that the real one lacks, and can choose the wrong order.", "The moment on Ce is the spin alone, without the orbital moment, which opposes the spin and is usually larger."], "caution": "Some of these results are doubtful; see the notes after them.", "structure": {"cell": {"a": 12.15, "c": 11.392}, "sites": [["Ce", "18f", 0.0493, 0.2683, 0.6446], ["Sb", "3a", 0, 0, 0], ["S", "18f", 0.0342, 0.2193, 0.3971], ["S", "18f", 0.0561, 0.2059, 0.887]], "relaxed_in": "r²SCAN+rVV10", "before_relaxation": {"source": "a calculated one from the Alexandria database", "space_group": "R-3", "cell": {"a": 12.241, "c": 11.328}, "sites": [["Ce", "18f", 0.0506, 0.2669, 0.6482], ["Sb", "3a", 0, 0, 0], ["S", "18f", 0.0359, 0.2204, 0.3979], ["S", "18f", 0.0504, 0.2125, 0.8899]]}}, "values": {"formation_energy_eV_per_atom": -1.95, "energy_above_hull_meV_per_atom": 48, "cohesive_energy_eV_per_atom": 5.41, "band_gap_eV": 0.0, "states_at_fermi_level_per_eV_per_atom": 1.09, "unenhanced_sommerfeld_coefficient_mJ_per_K2_per_mol_of_atoms": 2.56, "density_g_per_cm3": 4.61, "volume_Å3_per_atom": 25.55, "magnetic_order": "antiferromagnetic", "kind_of_order_is_decided_in_this_method": false, "net_moment_μB_per_formula_unit": 0.0, "formation_energy_with_spin_orbit_eV_per_atom": -1.949, "band_gap_with_spin_orbit_eV": 0.0, "states_at_fermi_level_with_spin_orbit_per_eV_per_atom": 1.09, "dimensions_of_bonding": 3, "is_polar": false, "nearest_neighbours_Å": {"Sb–S": 2.58, "Ce–S": 2.76}, "neighbours": {"Ce": "7 S at 2.76 to 3.00 Å", "Sb": "6 S at 2.58 Å [SbS₆ octahedron, angles 83 to 97°]", "S1": "4 Ce at 2.76 to 2.89 Å", "S2": "1 Sb at 2.58 Å and 3 Ce (1 at 2.87, 1 at 2.88 and 1 at 3.00 Å)"}, "lowest_mixture_of_other_formulas": [{"formula": "Ce3S5", "space_group": "Pnma", "share_of_atoms": 0.632, "formation_energy_eV_per_atom": -2.321, "structure_is_by_analogy": true}, {"formula": "CeS2", "space_group": "P2_1/c", "share_of_atoms": 0.237, "formation_energy_eV_per_atom": -2.07, "structure_is_from": "the Materials Project"}, {"formula": "Sb2S3", "space_group": "Pnma", "share_of_atoms": 0.132, "formation_energy_eV_per_atom": -0.319, "structure_is_from": "the Materials Project"}], "energy_above_that_mixture_meV_per_atom": 48}, "notes_on_the_results": {"notes": ["Through its 7 S, Ce shares edges with 8 Ce and 1 Sb, and corners with 2 Ce and 1 Sb. Through its 6 S, Sb shares edges with 6 Ce, and corners with 6 Ce.", "The relaxed crystal is itself among the listed phases, one from Alexandria.", "The magnetic order is undecided, since the lowest states are too close to rank with confidence.", "Any gap is under 0.05 eV, as the valence and conduction bands touch or nearly do."]}, "run_times": {"relaxation_and_ground_state": ["The learned potential PET-MAD, first guess at the structure, which DFT may not use (19 atoms): 11 s on 4 vCPUs (Intel Xeon).", "r²SCAN+rVV10 single point, 23 runs: from 8 s (19 atoms, 3×3×3 k-mesh, spin-polarised) to 6.0 min (19 atoms, 176 k-points, spin-polarised) on 16 vCPUs, summing to 28 min.", "r²SCAN+rVV10 relaxation (19 atoms, 100 k-points, spin-polarised, 8 steps): 85 s on 16 vCPUs (Intel Xeon).", "r²SCAN+rVV10 single point with band energies (38 atoms, 88 k-points, bands at 175 k-points, spin-polarised): 8.4 min on 16 vCPUs (Intel Xeon).", "r²SCAN+rVV10 single point with density of states (38 atoms, 24 k-points, 192-point k-mesh for the density of states, spin-polarised): 15 min on 16 vCPUs (Intel Xeon).", "r²SCAN+rVV10+SOC single point with density of states, with its SCF unconverged (38 atoms, 24 k-points, 192-point k-mesh for the density of states): 1.8 h on 16 vCPUs (Intel Xeon).", "r²SCAN+rVV10+SOC single point with density of states, out of memory (38 atoms, 24 k-points, 192-point k-mesh for the density of states): 3 s on 32 vCPUs (Intel Xeon).", "r²SCAN+rVV10+SOC single point with density of states (38 atoms, 24 k-points, 192-point k-mesh for the density of states): 86 min on 32 vCPUs (Intel Xeon).", "Together these used 89 vCPU-hours."]}}